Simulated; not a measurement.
{"formula": "NdPt2Ge2", "space_group": "P4/nmm", "property": "electric field gradients and quadrupole couplings", "method": {"name": "r²SCAN", "program": "our DFT code", "known_error": "In our tests on 74 crystals, 83 quadrupole couplings of various elements lay typically 10% from the measured ones, and within 25% four times in five, though small ones can be far off."}, "notes": ["Spin–orbit coupling is left out, which can move the gradients at and beside Pt. In our tests it moved some heavy elements' by next to nothing, and Bi's in Bi₂Se₃ by over half.", "In our tests on five metals of lanthanides with 4f in the core, each relaxed in both codes, our DFT code's and VASP's gradients at atoms other than the lanthanide and Pt differed by up to a quarter, and small ones and their asymmetries by more.", "The remaining notes are on the crystal's structure and ground state.", "Nd is calculated as trivalent, with its 4f electrons held in the core, so their moment and levels are left out. Its PAW file is pslibrary's, regenerated with an added f projector that was set by agreement with VASP.", "The ground state's values with spin–orbit coupling are our DFT code's without it, plus the changes that VASP finds in r²SCAN, since our DFT code can't add it with our PAW files that hold 4f electrons in the core."], "caution": "Some of these results are doubtful; see the notes after them.", "values": {"sites": null}, "structure": {"origin_choice": 2, "cell": {"a": 4.375, "c": 9.92}, "sites": [["Nd", "2c", 0.25, 0.25, 0.2542], ["Pt", "2a", 0.75, 0.25, 0], ["Pt", "2c", 0.25, 0.25, 0.6216], ["Ge", "2b", 0.75, 0.25, 0.5], ["Ge", "2c", 0.25, 0.25, 0.8701]], "relaxed_in": "r²SCAN", "starting_structure": "a calculated one from the Open Quantum Materials Database"}, "ground_state": {"method": "r²SCAN", "program": "our DFT code", "energy_above_hull_meV_per_atom": 11, "magnetic_order_without_4f_moments": "none"}, "notes_on_the_results": {"notes": ["The gradients are for atoms at rest. Vzz is the tensor's principal value of largest size, in 10²¹ V/m², and η its asymmetry. A site's number counts its element's sites in the structure's order. None is given as a value, since a gradient at Pt didn't settle.", "At Pt1, Vzz = +0.87 along c and η = 0. A coarser mesh of k-points changes it by 15%.", "The gradient at Pt2 didn't settle, since its Vzz of about +0.27 changes by 0.22 on a coarser mesh of k-points.", "By Löwdin's projections, Pt1's d orbitals hold 9.02 electrons, and dxy + dx²−y² − (dxz + dyz)/2 − dz² is −0.01, with z along the axis of Vzz. These counts move charge from anions to cations, so they compare only between sites with like neighbours, and to about 0.03 electron. A positive imbalance makes Vzz more positive, but uneven p orbitals, which aren't counted, often outweigh it.", "Vzz at other sites: Nd +2.17, Ge1 −6.51, Ge2 −0.99. Vzz at Nd is unsure, since the 4f electrons are frozen as a round shell, which leaves out their own gradient.", "At another element's site that isn't called unsure, a coarser mesh of k-points may change the gradient by up to a quarter, or by 0.04 × 10²¹ V/m² where it is small.", "The remaining notes are on the crystal's structure and ground state.", "The crystal lies 11 meV per atom above another structure of this formula, one built by analogy with a form of LaPt₂Ge₂, in space group P2_1/c."]}, "run_times": {"this_property": ["Our DFT code, r²SCAN single point with electric field gradients (10 atoms, 2,028 k-points, 800 eV cutoff): 36 s on 16 vCPUs (AMD EPYC).", "Our DFT code, r²SCAN single point with electric field gradients (10 atoms, 968 k-points, 800 eV cutoff): 69 s on 4 vCPUs (AMD EPYC).", "Our DFT code, r²SCAN single point (10 atoms, 486 k-points): 34 s on 4 vCPUs (AMD EPYC).", "Together these used 16 vCPU-minutes."]}}